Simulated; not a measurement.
{"formula": "CeNBr", "space_group": "P4/nmm", "property": "spin–orbit splittings at the band edges", "method": {"name": "r²SCAN with spin–orbit coupling", "program": "dft", "known_error": "In our tests on 11 semiconductors with no atom heavier than tellurium, r²SCAN's split-off energies were typically 5% under the measured ones (in Carrier and Wei, arXiv:cond-mat/0403409), while its gaps are usually too narrow, and its spin splittings have had only one test against measurement (Sakano et al., arXiv:1205.3005)."}, "notes": ["The bands, and so the gap, were made self-consistent with spin–orbit coupling, with no atom moved.", "The crystal has an inversion, which with time reversal keeps every level twofold, so no band's spins are split.", "The remaining notes are on the crystal's structure and ground state.", "The gap in r²SCAN+rVV10 is typically 20 to 30% too narrow, by our tests."], "values": {"r²SCAN_gap_without_the_coupling_eV": 1.58, "r²SCAN_gap_with_the_coupling_eV": 1.44, "valence_top_at": "Γ", "conduction_bottom_at": "Z", "valence_spin_splitting_meV": 0, "valence_spin_splitting_coefficient_α_eV_Å": 0, "conduction_spin_splitting_meV": 0, "conduction_spin_splitting_coefficient_α_eV_Å": 0}, "structure": {"origin_choice": 2, "cell": {"a": 3.932, "c": 7.983}, "sites": [["Ce", "2c", 0.25, 0.25, 0.1432], ["N", "2a", 0.75, 0.25, 0], ["Br", "2c", 0.25, 0.25, 0.6509]], "relaxed_in": "r²SCAN+rVV10", "starting_structure": "a calculated one, made by putting other elements into a structure from the Materials Project or the Crystallography Open Database and relaxing it with the learned potential PET-OMat"}, "ground_state": {"method": "r²SCAN+rVV10", "program": "dft", "energy_above_hull_meV_per_atom": 0, "magnetic_order": "none"}, "notes_on_the_results": {"notes": ["Without the coupling, neither edge is a threefold level that lies clear of the other bands, so no split-off energy is given."]}, "run_times": {"this_property": ["r²SCAN single point, 2 runs (6 atoms): 6 s (64 k-points) and 8 s (294 k-points) on 4 vCPUs (AMD EPYC).", "r²SCAN single point with band energies, 3 runs (6 atoms, 64 k-points): from 7 s (bands at 20 k-points) to 10 s (bands at 70 k-points) on 4 vCPUs (AMD EPYC), summing to 24 s.", "r²SCAN+SOC single point with band energies (6 atoms, 64 k-points, with a search for the band edges over many further k-points): 7 s on 16 vCPUs (AMD EPYC).", "Together these used 4.4 vCPU-minutes."]}}